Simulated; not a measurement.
{"formula": "CuInO2", "space_group": "R-3m", "property": "the electronic and static permittivities, Born charges and optical vibrations at Γ", "method": {"name": "the dielectric response, starting from the crystal as relaxed in r²SCAN+rVV10", "program": "our DFT code", "run_in": "r²SCAN+rVV10", "as_run": ["Our DFT code calculated the response to a field by perturbation theory in r²SCAN, and the vibrations at Γ from displacements in r²SCAN+rVV10, for the relaxed crystal."], "by_quantity": ["birefringence: r²SCAN, of the electrons alone, at long wavelengths; in size", "electronic permittivity: r²SCAN", "refractive index: r²SCAN, of the electrons alone, at long wavelengths"], "in_general": "Perturbation theory gives the electronic permittivity and, except in most magnets, the Born charges. Where it can't take the ground state's functional, another stands in. Harmonic vibrations give the ions' part. Against measurements, r²SCAN's electronic permittivity was typically 5% off (HSE06's 2%), at worst 31% high or 66% low, and the top frequency 3%. Across 120 crystals, r²SCAN's static permittivity was typically 4% off below 20, and 21% above. Our DFT code gives the electrons' response and force constants. A repeat uses VASP. Our own scripts take slopes where runs give only forces or Berry phases, impose symmetry and sum rules, find the modes, and apply Gonze and Lee's formulas.", "caveats": ["In our tests r²SCAN's ε∞ was 7% above measurement in GaAs, but 29% in Cu₂O, whose band edge has d states."]}, "notes": ["Our DFT code calculated the response to a field by perturbation theory in r²SCAN, and the vibrations at Γ from displacements in r²SCAN+rVV10, for the relaxed crystal."], "caution": "Some of these results are doubtful; see the notes after them.", "structure": {"cell": {"a": 3.292, "c": 17.303}, "sites": [["Cu", "3a", 0, 0, 0], ["In", "3b", 0, 0, 0.5], ["O", "6c", 0, 0, 0.1055]], "relaxed_in": "r²SCAN+rVV10", "starting_structure": "a measured one from the Crystallography Open Database"}, "values": {"electronic_permittivity": "4.99 (in r²SCAN)", "static_permittivity": 8.1, "refractive_index": "2.233 (in r²SCAN)", "birefringence": "0.206 (in r²SCAN)", "lowest_optical_vibration_at_Γ_in_cm⁻¹": 127, "highest_vibration_at_Γ_without_the_longitudinal_shift_in_cm⁻¹": 679, "highest_vibration_at_Γ_with_the_longitudinal_shift_in_cm⁻¹": 724}, "notes_on_the_results": {"notes": ["Electronic permittivity ε∞, with the ions held: 5.29 in the plane of a and b and 4.38 along c, with a mean of 4.99. Well below the gap and above the vibrations, the mean gives a refractive index of 2.233, and the birefringence is 0.206, with the lower index for a field along c. In r²SCAN, whose gaps are usually too narrow, the least direct gap is only 1.20 eV, so the index and the figures that follow from it may be too large. In our tests r²SCAN's ε∞ was 7% above measurement in GaAs, but 29% in Cu₂O, whose band edge has d states.", "Born charges in e, as means over directions: Cu +0.69 (principal values +0.26, +0.26 and +1.54), In +3.26 (principal values +2.79, +3.49 and +3.49), O −1.97.", "Static permittivity, with the ions free and the cell held: 8.86 in the plane of a and b and 6.62 along c, with a mean of 8.12. Of the 3.13 that the ions add to the mean, 2.22 comes from the vibration at 385 cm⁻¹ (kinetic energy 83% O and 15% In), 0.48 from that at 625 cm⁻¹ (77% O and 22% Cu) and 0.26 from that at 275 cm⁻¹ (48% Cu and 44% In). The lowest vibration that adds 0.1 or more is at 127 cm⁻¹ (68% Cu and 30% In), and adds 0.17. The polar vibrations' mean frequency, weighted by what each adds and taken over inverse squares, is 323 cm⁻¹.", "Optical vibrations at Γ, without the longitudinal shift, in cm⁻¹: 127* (×2), 275*, 351 (×2), 385* (×2), 625*, 679. Those marked * are infrared-active. The lowest one's kinetic energy is 68% Cu and 30% In, and the highest one's 100% O. With the field that a long polar wave brings, the highest frequency in any direction is 724 cm⁻¹, and that vibration's kinetic energy is 81% O and 16% Cu."], "on_the_method": {"caveats": ["In r²SCAN, whose gaps are usually too narrow, the least direct gap is only 1.20 eV, so the index and the figures that follow from it may be too large."]}}, "run_times": {"this_calculation": ["Our DFT code, r²SCAN+rVV10 finite-difference Γ-point phonons with their ground state (4 atoms, 500 k-points): 52 s on 16 vCPUs (AMD EPYC).", "Our DFT code, r²SCAN DFPT permittivity and Born charges with their ground state (4 atoms, 500 k-points): 45 s on 4 vCPUs (AMD EPYC).", "Together these used 17 vCPU-minutes."]}}